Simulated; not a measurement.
{"formula": "Sc3Au4Ga2", "space_group": "C2/m", "property": "plasma frequency and Fermi velocity", "method": {"name": "r²SCAN", "program": "The DFT code and BoltzTraP2 26.3.1", "known_error": "In our tests on 28 metals, its plasma frequencies missed the measured ones by 13% in the median and were mostly too high, most of all in the magnets Fe and FeSn, at 1.7 and 2.6 times the measured."}, "notes": ["BoltzTraP2 interpolated the bands from 913 irreducible k-points. The sums over the Fermi surface are at 300 K, without spin–orbit coupling. The plasma frequency is Drude's, unscreened. All electrons are taken to have one mean free path λ, which isn't calculated. Correlations that make electrons heavier are left out."], "values": {"plasma_frequency_eV": 4.46, "rms_fermi_velocity_1e5_m_per_s": 5.84, "resistivity_times_mean_free_path_1e-16_ohm_m2": 15.3, "lowest_plasma_frequency_eV": 3.48, "highest_plasma_frequency_eV": 5.41, "resistivity_times_mean_free_path_along_best_axis_1e-16_ohm_m2": 10.4, "resistivity_times_mean_free_path_along_worst_axis_1e-16_ohm_m2": 24.0}, "structure": {"cell": {"a": 10.084, "b": 4.461, "c": 8.407, "beta": 118.93}, "sites": [["Sc", "2a", 0, 0, 0], ["Sc", "4i", 0.3409, 0, 0.3216], ["Au", "4i", 0.0698, 0, 0.3941], ["Au", "4i", 0.2838, 0, 0.9336], ["Ga", "4i", 0.3727, 0, 0.7013]], "relaxed_in": "r²SCAN", "starting_structure": "a calculated one from the Alexandria database"}, "ground_state": {"method": "r²SCAN", "program": "dft", "energy_above_hull_meV_per_atom": 52, "magnetic_order": "none"}, "notes_on_the_results": {"notes": ["The plasma frequency is 5.41 eV at 12° from the normal to the bc plane, 4.28 along b and 3.48 at 12° from c, with a root mean square of 4.46. On their own k-mesh, these sums have 0.41 states per eV and atom at the Fermi level.", "The resistivity times λ is 10.4 × 10⁻¹⁶ Ω m² at 11° from the normal to the bc plane, 17.0 along b and 24.0 at 11° from c, with a harmonic mean of 15.3."]}, "run_times": {"this_property": ["r²SCAN single point with band energies, 5 runs (9 atoms, 288 k-points): from 13 s (bands at 128 k-points) to 24 s (bands at 913 k-points) on 16 vCPUs (AMD EPYC), summing to 97 s.", "BoltzTraP2, band interpolation and Boltzmann transport, 3 runs (9 atoms): from 4 s (5 bands, 128 irreducible k-points) to 8 s (6 bands, 913 irreducible k-points) on 4 vCPUs (AMD EPYC), summing to 18 s.", "Together these used 27 vCPU-minutes."]}}